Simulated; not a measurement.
{"formula": "InO(OH)", "space_group": "P2_13", "property": "spin–orbit splittings at the band edges", "method": {"name": "r²SCAN with spin–orbit coupling", "program": "dft", "known_error": "In our tests on 11 semiconductors with no atom heavier than tellurium, r²SCAN's split-off energies were typically 5% under the measured ones (in Carrier and Wei, arXiv:cond-mat/0403409), while its gaps are usually too narrow, and its spin splittings have had only one test against measurement (Sakano et al., arXiv:1205.3005)."}, "notes": ["The bands, and so the gap, were made self-consistent with spin–orbit coupling, with no atom moved.", "Coordinates of k are in the reciprocal axes of the conventional cell.", "The remaining notes are on the crystal's structure and ground state.", "The gap of an oxide of Zn, Cd, In or tetravalent Sn in r²SCAN is often half the real one."], "values": {"r²SCAN_gap_without_the_coupling_eV": 2.37, "r²SCAN_gap_with_the_coupling_eV": 2.37, "valence_top_at": "near k = (0.29, 0, 0.17)", "conduction_bottom_at": "Γ", "valence_spin_splitting_meV": 5, "conduction_spin_splitting_meV": 0, "conduction_spin_splitting_coefficient_α_eV_Å": "under 0.05"}, "measured": ["Measured on InHO2 (Pmn21): optical gap 3.7 eV (at an unstated temperature, by diffuse reflectance, on a powder)."], "structure": {"cell": {"a": 5.343}, "sites": [["In", "4a", 0.011, 0.011, 0.011], ["O", "4a", 0.3628, 0.3628, 0.3628], ["O", "4a", 0.6355, 0.6355, 0.6355], ["H", "4a", 0.4742, 0.4742, 0.4742]], "relaxed_in": "r²SCAN", "starting_structure": "a calculated one from the Open Quantum Materials Database"}, "ground_state": {"method": "r²SCAN", "program": "dft", "energy_above_hull_meV_per_atom": 35, "magnetic_order": "none"}, "notes_on_the_results": {"notes": ["Without the coupling, neither edge is a threefold level that lies clear of the other bands, so no split-off energy is given.", "Spins at the valence edge: the band's two branches lie 5.2 meV apart. The edge is a valley away from the k-points at which time reversal makes them meet, so it has no linear coefficient.", "Spins at the conduction edge: the band's two branches lie within 1 meV of each other. Near Γ they have no splitting that is linear in k, or one with a coefficient under 0.05 eV Å.", "The remaining notes are on the crystal's structure and ground state.", "The crystal lies 35 meV per atom above another structure of this formula, a measured one (COD 1527723) in space group Pmn2_1."]}, "run_times": {"this_property": ["r²SCAN+SOC single point with band energies (16 atoms, 54 k-points, with a search for the band edges over many further k-points): 14 s on 16 vCPUs (AMD EPYC)."]}}